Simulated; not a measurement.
{"formula": "ScMg2Rh", "space_group": "I4/mmm", "property": "surface energy and work function", "of": {"face": "(0 0 1)", "terminations": ["Mg, with Sc at 0.12 Å beneath it as cut", "2 Mg, with Mg at 2.22 Å beneath it as cut"]}, "method": {"name": "r²SCAN on a slab", "program": "dft", "known_error": "In our r²SCAN tests, work functions were 0.2 eV too low on average and up to 0.7 (37 faces of 16 crystals), and five elements' mean surface energies within 21% of measurement; compounds' are untested."}, "notes": ["The surface stress is rough: in our test on one face of a metal, it went from 0.8 to 1.9 N/m with the mesh and the thickness.", "The cut breaks 19.8 Mg–Mg (3.16 Å) and 19.8 Sc–Mg (3.24 Å) bonds per nm², for the two new faces together.", "The slab's two sides differ, so its energy and stress are their means, and any pair of numbers is in the order of the terminations.", "The slab is bare and stoichiometric. A learned potential (PET-OMat) chose its cut and starting positions, from which r²SCAN relaxed it, with its middle held. A reconstruction may have been missed, and no other thickness was tried."], "values": {"mean_surface_energy_J_per_m2": 0.8, "work_function_eV": [3.09, 3.3], "mean_tensile_surface_stress_averaged_over_directions_N_per_m": 0.9, "outer_atoms_move_out_from_slab_middle_A": [{"Mg": 0.0}, {"Mg": -0.01}]}, "structure": {"cell": {"a": 4.494, "c": 15.293}, "sites": [["Sc", "4e", 0, 0, 0.153], ["Mg", "4c", 0, 0.5, 0], ["Mg", "4e", 0, 0, 0.3551], ["Rh", "4d", 0, 0.5, 0.25]], "relaxed_in": "r²SCAN", "starting_structure": "a calculated one from the Alexandria database", "slab": {"atoms": 16, "thickness_A": 15.3, "surface_cell": {"a": 4.49, "b": 4.49, "gamma": 90.0}}}, "ground_state": {"method": "r²SCAN", "program": "dft", "energy_above_hull_meV_per_atom": 50, "magnetic_order": "none"}, "run_times": {"this_property": ["The learned potential PET-OMat, first guess at the structure, which DFT may not use (8 atoms): 6 s on 4 vCPUs (AMD EPYC).", "The learned potential PET-OMat, screening and relaxations of candidate slabs, 3 runs (at most 112 atoms): from 30 s (1 face) to 4.2 min (14 faces) on 16 vCPUs, summing to 5.5 min.", "r²SCAN relaxation in a fixed cell, 5 runs (cell with vacuum): from 31 s (16 atoms, 81 k-points, 4 steps) to 2.9 min (32 atoms, 36 k-points, 6 steps) on 16 vCPUs, summing to 7.9 min.", "r²SCAN single point, 6 runs: from 20 s (16 atoms, 832 k-points) to 1.9 min (32 atoms, 78 k-points, cell with vacuum) on 16 vCPUs, summing to 6.9 min.", "r²SCAN single point, 3 runs (8 atoms): from 75 s (1,521 k-points) to 2.0 min (1,456 k-points) on 4 vCPUs (Intel Xeon), summing to 4.6 min.", "Together these used 5.7 vCPU-hours.", "These runs were for 5 cuts of its faces together."]}}